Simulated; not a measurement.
{"formula": "Ba3Sc2TeO9", "space_group": "P6_3mc", "property": "piezoelectric response", "method": {"name": "r²SCAN, from the Berry phases and stresses of strained cells, the Born charges and the vibrations at Γ, at 0 K", "program": "dft", "known_error": "In our tests of r²SCAN on three crystals like wurtzite, d₃₃ was 2 to 20% from the measured one, and a soft crystal's coefficients, or those whose electrons' and atoms' parts largely cancel, can be much further off."}, "notes": ["The coefficients are the independent ones of one domain, in Voigt's notation, with x along a and y in the plane of a and b. e is for a held strain, and d for a free crystal. Both change sign in the inverted crystal.", "The values leave out spin–orbit coupling.", "The remaining notes are on the crystal's structure and ground state.", "The gap in r²SCAN is typically 20 to 30% too narrow, by our tests."], "caution": "Some of these results are doubtful; see the notes after them.", "structure": {"cell": {"a": 5.89, "c": 14.598}, "sites": [["Ba", "2a", 0, 0, 0], ["Ba", "2b", "1/3", "2/3", 0.1515], ["Ba", "2b", "1/3", "2/3", 0.836], ["Sc", "2a", 0, 0, 0.2405], ["Sc", "2b", "1/3", "2/3", 0.5986], ["Te", "2b", "1/3", "2/3", 0.4018], ["O", "6c", 0.1631, 0.8369, 0.6629], ["O", "6c", 0.1765, 0.8235, 0.3286], ["O", "6c", 0.4838, 0.5162, 0.4839]], "relaxed_in": "r²SCAN", "starting_structure": "a guess, made by putting other elements into another crystal's structure, and relaxing or resizing it with learned potentials"}, "values": {"largest_longitudinal_e_C_per_m2": null, "largest_longitudinal_d_pC_per_N": null, "largest_shear_d_pC_per_N": null, "size_of_hydrostatic_d_pC_per_N": null, "largest_longitudinal_g_mV_m_per_N": null, "largest_thickness_coupling_k2_percent": null, "largest_shear_thickness_coupling_k2_percent": null, "largest_clamped_film_e31f_C_per_m2": null, "largest_harvesting_figure_GPa": null, "e_C_per_m2": null, "d_pC_per_N": null}, "ground_state": {"method": "r²SCAN", "program": "dft", "energy_above_hull_meV_per_atom": 0, "magnetic_order": "none"}, "notes_on_the_results": {"notes": ["The numbers that follow are only as calculated, and are too unsure to count as results. A small error in the forces would change the coefficients e by more than a quarter, mostly through the vibration at 89 cm⁻¹. That vibration's kinetic energy is 76% Ba and 21% O.", "Piezoelectric stress coefficients, with x along a and y in the plane of a and b: e₁₅ = −0.24, e₃₁ = 0.23 and e₃₃ = 0.45 C/m². Strain coefficients, for a free crystal, as calculated but too unsure to count: d₁₅ = −9.2, d₃₁ = 0.4 and d₃₃ = 1.8 pC/N.", "Elastic constants, with the atoms free and no field: C₁₁ = 210, C₁₂ = 69.7, C₁₃ = 61.4, C₃₃ = 224 and C₄₄ = 25.8 GPa.", "The longitudinal e is largest in size along c, at +0.45 C/m². Of that, +0.03 comes from the electrons with the atoms held, and +0.42 from the atoms' shifts, to which the vibration at 76 cm⁻¹ (87% Ba, by kinetic energy) gives +0.68.", "A plate's most nearly longitudinal thickness vibration has a coupling k² of up to 0.4%, with the plate's normal along c. Along it, the static permittivity with the cell held is 22.9, and the stiffness against stretching is 224 GPa. A shear thickness vibration's k² is too unsure to count as a result, since a small error in the forces would change it by more than a quarter.", "A clamped film's transverse coefficient e₃₁,f is too unsure to count as a result, since a small error in the forces would change it by more than a quarter.", "The strain coefficients d are too unsure to count one by one, since together they would change by more than a quarter with C₁₁, C₂₂, … C₆₆ each 1 GPa stiffer and the vibrations stiffer by their likely error. Most of that change comes from the vibrations, the lowest of which is at 39 cm⁻¹. So stiffened, the largest longitudinal d would be 1.7 pC/N, a plate's largest voltage coefficient g would be 8.5 mV m/N and the largest shear coefficient would be 3.8 pC/N. The hydrostatic coefficient, which is the polarisation that an equal pressure on all sides gives, is less sensitive, and is 2.7 pC/N in size. For a field along the polar axis, in whichever sense gives the larger result, the least of the three principal strain coefficients is 0.4 pC/N. That is no further from zero than its error of 0.8 pC/N, so its sign isn't settled.", "Those oversensitive figures came out as follows: the shear k² 1.0%, e₃₁,f 0.45 C/m², e₃₁,f²/ε 0.9 GPa, the largest longitudinal d 3.1 pC/N, a plate's largest g 14.6 mV m/N and the largest shear coefficient 9.2 pC/N."]}, "run_times": {"this_property": ["r²SCAN DFPT Γ-point phonons, permittivity and Born charges with their ground state (30 atoms, 32 k-points, further k-points of its own for the field's response): 1.8 min on 16 vCPUs (AMD EPYC).", "r²SCAN single point with Berry-phase polarisation, 3 runs (30 atoms, 50 k-points): 30 to 32 s each on 4 vCPUs (AMD EPYC), summing to 93 s.", "r²SCAN single point with Berry-phase polarisation, 2 runs (30 atoms, 50 k-points): 16 to 18 s each on 16 vCPUs (AMD EPYC).", "Together these used 44 vCPU-minutes."]}}